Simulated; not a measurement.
{"formula": "Y4Rh3", "space_group": "R-3m", "property": "Bader charges", "method": {"name": "r²SCAN, with Bader's analysis of the density", "program": "our DFT code", "known_error": "In our tests on over 100 crystals, our DFT code's and VASP's mean charges of an element differed by 0.01 e in the median, and by about 0.3 e at most, in perchlorates, where our DFT code's match a calculation with all the electrons."}, "notes": ["Sites are numbered by element in the order of the structure's list, and are given only where an element's atoms differ by 0.05 e or more.", "A Bader charge is not an oxidation state: in a salt it's usually smaller, and in an alloy it also counts how the atoms share the space.", "Our own script averages the atoms' charges, and gives any maximum of the density on a bond between two like atoms of a non-metal or metalloid to those atoms.", "Electrons between the atoms, as in an electride, count as an atom's unless the density has a maximum there."], "structure": {"cell": {"a": 4.798, "c": 23.73}, "sites": [["Y", "6c", 0, 0, 0.125], ["Y", "6c", 0, 0, 0.3757], ["Rh", "3a", 0, 0, 0], ["Rh", "6c", 0, 0, 0.2509]], "relaxed_in": "r²SCAN", "starting_structure": "a calculated one from the Alexandria database"}, "values": {"mean_charges_e": {"Y": 1.52, "Rh": -2.03}, "charges_of_unlike_sites_e": {"Y1": 1.5, "Y2": 1.55, "Rh1": -1.64, "Rh2": -2.23}, "mean_basin_volumes_Å3": {"Y": 16.6, "Rh": 30.4}}, "ground_state": {"method": "r²SCAN", "program": "our DFT code", "energy_above_hull_meV_per_atom": 12, "magnetic_order": "none"}, "notes_on_the_results": {"notes": ["The remaining notes are on the crystal's structure and ground state.", "An estimate puts this formula's other structure higher. It rests on a stored DFT result in our DFT code's r²SCAN."]}, "run_times": {"this_property": ["Our DFT code, r²SCAN single point with Bader charges (7 atoms, 784 k-points): 18 s on 4 vCPUs (AMD EPYC)."]}}